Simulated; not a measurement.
{"formula": "Li2Mg2NiIrSn2", "space_group": "P-4m2", "property": "Mössbauer parameters", "of": {"nucleus": "119Sn"}, "method": {"name": "r²SCAN", "program": "dft", "known_error": "In our tests its isomer shifts missed 27 measured ones by 0.12 mm/s on average, and its splittings were typically a quarter off, and too large for tin(II)."}, "notes": ["The parameters are for atoms at rest. Velocities are for the γ ray of 23.87 keV. The splitting has the sign of eQVzz, for the excited level's tabulated quadrupole moment Q of −132 mb (Stone, IAEA, INDC(NDS)-0833, 2021).", "The isomer shift is against CaSnO₃ or SnO₂, from the density at the nucleus by a straight line that is fitted to the measured shifts of 27 sites. How well it ranks similar crystals hasn't been tested.", "Spin–orbit coupling is left out, which can move the gradients at and beside Ir and Sn. In our tests it moved some heavy elements' by next to nothing, and Bi's in Bi₂Se₃ by over half."], "values": {"sites": {"Sn": {"isomer_shift_mm_per_s": 1.51, "quadrupole_splitting_mm_per_s": -0.05, "Vzz_1e21_V_per_m2": 0.56, "asymmetry": 0.3, "Vzz_axis": "at right angles to c"}}}, "structure": {"cell": {"a": 4.475, "c": 6.311}, "sites": [["Li", "1a", 0, 0, 0], ["Li", "1c", 0.5, 0.5, 0.5], ["Mg", "2g", 0, 0.5, 0.2495], ["Ni", "1b", 0.5, 0.5, 0], ["Ir", "1d", 0, 0, 0.5], ["Sn", "2g", 0, 0.5, 0.7571]], "relaxed_in": "r²SCAN", "starting_structure": "a calculated one from the Open Quantum Materials Database"}, "ground_state": {"method": "r²SCAN", "program": "dft", "energy_above_hull_meV_per_atom": 4, "magnetic_order": "none"}, "notes_on_the_results": {"notes": ["At Sn, a coarser mesh of k-points changes the quadrupole splitting by 0.01 mm/s.", "By Löwdin's projections, Sn's valence shell holds 1.49 s and 3.67 p electrons, of which the p orbital along the axis of Vzz holds 1.25 electrons, and the two across it 1.21 each on average. These counts move charge from anions to cations, so they compare only between sites with like neighbours, and to about 0.03 electron. In our tests an imbalance of under 0.2 electron followed the gradient poorly. In a few test crystals an s electron was worth about +3.6 mm/s of shift, and a p electron −0.4."]}, "run_times": {"this_property": ["r²SCAN single point with electric field gradients (8 atoms, 2,916 k-points): 24 s on 16 vCPUs (Intel Xeon).", "r²SCAN single point with electric field gradients (8 atoms, 1,372 k-points): 20 s on 4 vCPUs (AMD EPYC).", "r²SCAN single point (8 atoms, 720 k-points): 15 s on 4 vCPUs (AMD EPYC).", "Together these used 8.7 vCPU-minutes."]}}